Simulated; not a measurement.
{"formula": "VFeCoRu", "space_group": "Pmmm", "property": "band gap", "method": {"name": "HSE06, without phonons or spin–orbit coupling", "program": "dft", "known_error": "In our tests HSE06 closed several narrow gaps, of up to 0.3 eV, and an optical one of 0.75 eV. A zero can also be false where the real crystal has a lower symmetry."}, "notes": ["The remaining notes are on the crystal's structure and ground state.", "r²SCAN puts the magnetic metals Cr, Fe and Co too low in energy beside many of their compounds, so one that has been made can seem unstable, most of all where that element is among its competing phases.", "r²SCAN can give a metal moments that are too large, or that the real one lacks, and can choose the wrong order."], "caution": "The crystal's structure or ground state is in some doubt; see the notes after the results.", "values": {"band_gap_eV": 0.0}, "structure": {"cell": {"a": 2.96, "b": 4.02, "c": 4.226}, "sites": [["V", "1a", 0, 0, 0], ["Fe", "1g", 0, 0.5, 0.5], ["Co", "1d", 0.5, 0, 0.5], ["Ru", "1f", 0.5, 0.5, 0]], "relaxed_in": "r²SCAN", "starting_structure": "a calculated one from the Alexandria database"}, "ground_state": {"method": "r²SCAN", "program": "dft", "energy_above_hull_meV_per_atom": 137, "band_gap_eV": 0.0, "magnetic_order": "ferromagnetic"}, "notes_on_the_results": {"notes": ["Neither spin has a gap at the Fermi level in HSE06.", "The remaining notes are on the crystal's structure and ground state.", "The crystal's relaxation moved far from the starting structure."]}, "run_times": {"this_property": ["HSE06 single point with band energies (4 atoms, 441 k-points, bands at 14 k-points, spin-polarised): 30 s on 16 vCPUs (Intel Xeon).", "HSE06 single point (4 atoms, 441 k-points, spin-polarised): 42 s on 16 vCPUs (Intel Xeon).", "Together these used 19 vCPU-minutes."]}}